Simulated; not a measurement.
{"material": "amorphous SiO₂/largely crystalline HfO₂ with an oxide layer of 75% Ce and 25% Lu", "family": "dipole layers between amorphous silica and largely crystalline hafnia", "design": {"dopant": "Lu", "codopant": "Ce", "share": 75}, "added_cations_1e14_per_cm2": {"Ce": 5.44, "Lu": 1.81}, "method": "Learned potentials made this structure. NEP89 quenched the two films, and PET-MAD relaxed them, and then, with every mass set to 25 u, melted the middle of the stack at 5000 K, held it at 3200 K for 4.5 ps, cooled it to 1400 K in 9 ps and then to 100 K, and relaxed it. r²SCAN at 500 eV (PAW, Γ point, dipole correction) then relaxed it for up to 12 steps, towards 0.12 eV/Å. Atoms tagged 0 stayed where the potentials put them, and those tagged 2 moved as one body. The undoped stacks' and crystalline oxides' values were calculated beforehand in the DFT code, with the same PAW files. A threshold shift is the vacuum step of a blank, which is the same stack with a layer of HfO₂, less this stack's.", "check_against_measurements": "This method missed its check: for six elements, differences between mean shifts were 0.32 V off, where 0.25 was allowed and predicting no change gives 0.44. That supports a large change's direction, and not its size. The other quantities are unchecked. No measured shift was compared for Ce. No measured shift was compared for Lu.", "limits": "There is no silicon channel, gate metal or fixed charge, and the layer was put at the interface by hand. The potentials have no explicit long-range electrostatics. PET-MAD's energies favour large dipoles more than r²SCAN's do, so it probably exaggerates differences between layers. The slab's free faces can set its gap. The melt's height is fixed by an assumed volume for each oxide, which the added thickness mostly repeats.", "note": "This is one small glass. Its step scatters from glass to glass by 0.6 to 1.2 V, depending on the layer, so only the mean of many is a prediction. A state's shares are as the DFT code divides it among the atoms, and another division would give other shares.", "zero_of_the_shifts": "The blank only adds HfO₂ to HfO₂, which should shift nothing, yet its vacuum step lies 0.26 ± 0.05 V from that of the stack with no layer, for an unknown cause. So the zero of these shifts is unsure by about that much, and those from the blank were mostly more negative than the measured ones.", "threshold_shift_of_all_cells_V": {"mean": -0.427, "standard_error": 0.062, "cells": 127, "mean_from_the_stack_with_no_layer": -0.159}, "r2SCAN": {"vacuum_step_hafnia_less_silica_eV": -1.083, "slab_gap_eV": 1.239, "highest_filled_state_shares": {"O": 0.94, "Si": 0.0, "Hf": 0.04, "Ce": 0.01, "Lu": 0.0}, "lowest_empty_state_shares": {"O": 0.05, "Si": 0.0, "Hf": 0.0, "Ce": 0.95, "Lu": 0.0}, "threshold_shift_V": 0.085, "largest_force_left_eV_per_angstrom": 0.125, "dopants": {"Ce": {"effective_coordination_number": 5.21, "oxygen_bond_angstrom": 2.267, "share_of_its_oxygens_on_Si": 0.37, "share_of_its_oxygens_on_Hf": 0.67}, "Lu": {"effective_coordination_number": 4.85, "oxygen_bond_angstrom": 2.197, "share_of_its_oxygens_on_Si": 0.6, "share_of_its_oxygens_on_Hf": 0.4}}, "Si_O_Si_bridges": 41, "oxygens_on_one_Si": 14, "O_O_bonds": 0}, "structure_from_the_learned_potentials": {"cell_angstrom": [10.5, 10.5, 30.0], "elements": "O O Si Si Si Si O Si O O O Si O O O O O O O O Si Si Si Si O O O O O O O Si O O O O O O Si O Si O O O Si Si Si Si O O Si Si Si O O O Si O O O O O O Si Si Si O O O O O O Hf O O O Hf O Hf O O Hf Hf O Hf O O O O Hf O Hf Hf O O O O O O O O O O O O O O O O Hf O O Hf Hf O Hf O O O O Hf Hf Hf O Hf Hf Hf Hf O O O O O O Hf O O O O Hf Hf O O Hf O O O O Ce Ce O O Ce O O O O O Ce O Ce O Ce O Lu O Lu", "tags": "01000011111001110101001001000010001001101101101111101111101100010011000011211122222122212221112211222121211111121222211212121221121122211211212111111111111111111111111", "positions_angstrom": [[1.488, 1.186, 7.249], [3.476, 1.097, 10.52], [5.208, 3.607, 6.593], [2.001, 6.512, 8.814], [0.108, 1.765, 7.943], [2.524, 10.424, 7.023], [1.035, 0.661, 11.784], [8.304, 2.661, 14.145], [2.772, 2.571, 12.53], [2.336, 2.195, 15.619], [8.003, 3.418, 12.729], [10.142, 4.735, 8.243], [2.964, 9.984, 8.542], [10.447, 5.938, 11.889], [4.922, 9.463, 10.201], [0.933, 8.565, 13.926], [0.076, 7.246, 5.449], [6.208, 10.044, 12.433], [6.92, 10.474, 6.461], [9.049, 10.203, 15.642], [5.449, 0.636, 6.795], [6.545, 5.991, 6.734], [3.67, 1.474, 16.217], [3.738, 6.014, 6.458], [5.057, 3.62, 8.209], [6.579, 3.834, 10.33], [7.717, 6.801, 5.979], [5.443, 2.107, 6.116], [2.614, 6.814, 5.625], [1.752, 9.341, 6.091], [2.563, 7.028, 10.266], [5.653, 4.68, 9.272], [9.348, 0.839, 7.434], [1.266, 7.563, 7.818], [7.395, 8.541, 10.919], [9.539, 5.99, 7.423], [3.376, 6.123, 8.043], [4.955, 7.568, 11.787], [9.265, 5.829, 10.787], [9.103, 8.836, 6.564], [5.86, 8.828, 11.303], [0.043, 1.572, 9.574], [10.342, 3.314, 7.463], [8.459, 9.209, 13.432], [7.009, 4.344, 11.845], [9.23, 7.217, 6.378], [2.655, 1.076, 11.956], [8.153, 8.996, 15.051], [4.598, 5.419, 10.269], [9.31, 4.613, 9.652], [10.237, 0.532, 10.805], [4.172, 0.146, 9.42], [3.808, 6.464, 11.231], [7.835, 5.713, 11.556], [9.925, 2.546, 14.286], [0.144, 10.198, 18.922], [7.821, 0.044, 12.755], [7.96, 9.428, 8.658], [9.229, 7.168, 9.826], [10.0, 9.522, 10.266], [6.523, 4.466, 6.167], [3.907, 4.44, 6.03], [3.986, 0.092, 6.276], [8.661, 8.661, 9.904], [1.427, 7.761, 6.201], [8.323, 10.082, 7.232], [5.673, 4.485, 12.73], [3.12, 5.869, 12.575], [5.176, 6.732, 6.268], [1.083, 5.178, 8.854], [6.45, 5.825, 8.385], [5.37, 0.556, 8.415], [7.892, 2.317, 20.195], [2.517, 0.409, 20.952], [7.501, 4.264, 22.728], [0.64, 7.162, 18.502], [3.819, 8.905, 20.572], [9.448, 5.495, 20.885], [7.502, 8.045, 24.107], [0.506, 6.798, 22.526], [4.001, 4.27, 22.738], [5.752, 5.38, 23.012], [3.999, 8.048, 24.113], [9.002, 7.96, 20.493], [5.752, 0.136, 23.02], [0.501, 4.269, 22.738], [9.251, 1.499, 24.5], [1.875, 8.445, 20.713], [2.25, 1.504, 24.508], [4.001, 2.8, 24.131], [5.751, 1.501, 24.498], [0.404, 7.151, 20.47], [7.583, 9.319, 20.234], [10.345, 5.275, 15.049], [2.251, 9.196, 24.544], [2.251, 3.948, 24.551], [8.066, 1.705, 18.305], [8.961, 0.392, 20.842], [9.248, 3.944, 24.549], [0.504, 9.523, 22.728], [3.994, 1.551, 22.545], [7.581, 4.085, 19.366], [2.25, 6.754, 24.491], [4.962, 4.464, 15.67], [7.5, 1.546, 22.542], [0.247, 4.314, 17.558], [1.977, 6.979, 16.195], [3.439, 3.452, 20.165], [6.489, 7.691, 19.624], [7.659, 6.012, 20.117], [8.81, 0.711, 11.639], [3.989, 6.799, 22.527], [0.615, 3.386, 15.761], [0.503, 8.046, 24.112], [5.753, 9.192, 24.539], [2.251, 0.142, 23.025], [7.501, 9.519, 22.721], [4.522, 7.477, 16.717], [1.89, 5.455, 20.666], [4.0, 9.523, 22.728], [9.385, 0.35, 17.533], [0.501, 2.799, 24.132], [3.931, 1.588, 19.702], [9.252, 6.749, 24.48], [0.597, 0.969, 20.322], [9.251, 5.38, 23.012], [2.251, 5.386, 23.016], [4.063, 5.349, 19.835], [5.29, 5.204, 18.138], [5.754, 3.946, 24.55], [5.69, 9.945, 20.939], [5.792, 5.408, 20.904], [5.749, 6.752, 24.478], [0.503, 1.551, 22.545], [7.501, 2.797, 24.128], [5.915, 1.993, 19.926], [10.13, 2.753, 20.113], [9.25, 9.189, 24.538], [0.82, 9.496, 16.553], [1.275, 3.893, 19.307], [9.253, 0.136, 23.021], [3.717, 9.992, 18.908], [7.5, 6.793, 22.524], [3.589, 5.652, 16.579], [2.377, 4.711, 15.018], [7.651, 3.226, 15.538], [3.403, 10.348, 16.011], [3.766, 7.306, 19.381], [4.007, 3.786, 13.806], [6.556, 7.705, 17.398], [3.212, 0.016, 13.053], [8.099, 6.269, 18.08], [1.095, 6.378, 13.72], [8.519, 7.614, 15.794], [4.319, 1.985, 17.62], [7.537, 1.194, 13.851], [2.734, 4.875, 18.158], [6.55, 9.186, 15.334], [6.451, 3.468, 17.359], [4.824, 1.733, 15.045], [2.37, 8.554, 17.672], [7.772, 9.498, 18.246], [0.952, 10.422, 14.767], [1.838, 1.98, 19.036], [9.988, 6.339, 16.933], [0.012, 1.69, 16.663], [4.91, 10.25, 14.38]]}, "structure_after_r2SCAN": {"cell_angstrom": [10.5, 10.5, 30.0], "elements": "O O Si Si Si Si O Si O O O Si O O O O O O O O Si Si Si Si O O O O O O O Si O O O O O O Si O Si O O O Si Si Si Si O O Si Si Si O O O Si O O O O O O Si Si Si O O O O O O Hf O O O Hf O Hf O O Hf Hf O Hf O O O O Hf O Hf Hf O O O O O O O O O O O O O O O O Hf O O Hf Hf O Hf O O O O Hf Hf Hf O Hf Hf Hf Hf O O O O O O Hf O O O O Hf Hf O O Hf O O O O Ce Ce O O Ce O O O O O Ce O Ce O Ce O Lu O Lu", "tags": "01000011111001110101001001000010001001101101101111101111101100010011000011211122222122212221112211222121211111121222211212121221121122211211212111111111111111111111111", "positions_angstrom": [[1.488, 1.186, 7.249], [3.447, 1.098, 10.497], [5.208, 3.607, 6.593], [2.001, 6.512, 8.814], [0.108, 1.765, 7.943], [2.524, 10.424, 7.023], [0.909, 0.678, 11.77], [8.315, 2.748, 14.026], [2.607, 2.571, 12.42], [2.361, 2.313, 15.322], [8.086, 3.566, 12.64], [10.142, 4.735, 8.243], [2.964, 9.984, 8.542], [10.425, 5.949, 11.784], [4.882, 9.415, 10.15], [0.828, 8.651, 13.685], [0.076, 7.246, 5.449], [6.102, 10.103, 12.36], [6.92, 10.474, 6.461], [8.979, 10.4, 15.382], [5.449, 0.636, 6.795], [6.545, 5.991, 6.734], [3.597, 1.47, 15.943], [3.738, 6.014, 6.458], [5.057, 3.62, 8.209], [6.583, 3.831, 10.311], [7.717, 6.801, 5.979], [5.443, 2.107, 6.116], [2.614, 6.814, 5.625], [1.752, 9.341, 6.091], [2.564, 7.052, 10.257], [5.653, 4.68, 9.272], [9.348, 0.839, 7.434], [1.266, 7.563, 7.818], [7.346, 8.53, 10.891], [9.539, 5.99, 7.423], [3.376, 6.123, 8.043], [4.913, 7.607, 11.822], [9.219, 5.853, 10.719], [9.103, 8.836, 6.564], [5.826, 8.84, 11.274], [0.04, 1.593, 9.559], [10.342, 3.314, 7.463], [8.402, 9.362, 13.232], [7.002, 4.413, 11.8], [9.23, 7.217, 6.378], [2.543, 1.069, 11.871], [8.121, 9.143, 14.841], [4.61, 5.444, 10.258], [9.279, 4.616, 9.625], [10.132, 0.571, 10.758], [4.172, 0.146, 9.42], [3.813, 6.484, 11.205], [7.775, 5.804, 11.467], [9.933, 2.548, 14.136], [0.387, 10.199, 18.657], [7.69, 0.191, 12.615], [7.96, 9.428, 8.658], [9.212, 7.188, 9.766], [9.952, 9.533, 10.301], [6.523, 4.466, 6.167], [3.907, 4.44, 6.03], [3.986, 0.092, 6.276], [8.631, 8.664, 9.904], [1.427, 7.761, 6.201], [8.323, 10.082, 7.232], [5.673, 4.508, 12.684], [3.122, 5.852, 12.519], [5.176, 6.732, 6.268], [1.083, 5.178, 8.854], [6.45, 5.825, 8.385], [5.37, 0.556, 8.415], [8.098, 2.531, 19.859], [2.575, 0.581, 20.562], [7.634, 4.405, 22.304], [0.606, 7.205, 18.187], [4.202, 8.901, 20.082], [9.579, 5.689, 20.463], [7.634, 8.186, 23.683], [0.639, 6.94, 22.101], [4.134, 4.411, 22.313], [5.884, 5.522, 22.587], [4.132, 8.189, 23.688], [9.056, 8.151, 20.124], [5.884, 0.278, 22.595], [0.634, 4.41, 22.313], [9.384, 1.64, 24.075], [2.164, 8.516, 20.125], [2.383, 1.645, 24.083], [4.134, 2.941, 23.707], [5.884, 1.642, 24.073], [0.479, 7.406, 20.132], [7.656, 9.537, 19.882], [10.288, 5.328, 14.819], [2.384, 9.338, 24.12], [2.384, 4.09, 24.126], [8.249, 1.754, 18.072], [9.116, 0.531, 20.45], [9.38, 4.086, 24.125], [0.637, 9.664, 22.303], [4.126, 1.692, 22.12], [7.729, 4.275, 19.007], [2.382, 6.895, 24.066], [4.832, 4.339, 15.494], [7.632, 1.688, 22.118], [0.214, 4.419, 17.31], [2.01, 7.14, 15.897], [3.503, 3.591, 19.81], [6.354, 7.992, 19.519], [7.731, 6.22, 19.813], [8.656, 0.824, 11.454], [4.122, 6.94, 22.102], [0.624, 3.472, 15.556], [0.636, 8.188, 23.688], [5.886, 9.333, 24.115], [2.384, 0.283, 22.6], [7.634, 9.66, 22.296], [4.673, 7.557, 15.942], [2.037, 5.651, 20.312], [4.132, 9.665, 22.303], [9.505, 0.328, 17.274], [0.634, 2.94, 23.707], [4.016, 1.708, 19.393], [9.385, 6.89, 24.055], [0.716, 1.142, 19.97], [9.384, 5.521, 22.587], [2.384, 5.528, 22.592], [4.114, 5.472, 19.463], [5.344, 5.372, 17.761], [5.887, 4.087, 24.126], [5.795, 10.373, 20.499], [5.874, 5.553, 20.494], [5.882, 6.893, 24.053], [0.636, 1.692, 22.12], [7.634, 2.938, 23.703], [5.99, 2.36, 19.305], [10.183, 2.946, 19.841], [9.383, 9.331, 24.113], [0.541, 9.438, 16.295], [1.308, 4.09, 19.019], [9.385, 0.277, 22.596], [3.9, 10.087, 18.567], [7.632, 6.934, 22.099], [3.573, 5.794, 16.244], [2.307, 4.793, 14.835], [7.693, 3.334, 15.418], [3.118, 10.375, 15.872], [3.925, 7.408, 18.689], [3.956, 3.705, 13.653], [6.408, 7.84, 17.109], [3.049, -0.029, 12.946], [8.03, 6.566, 17.826], [1.1, 6.444, 13.553], [8.502, 7.738, 15.504], [4.279, 2.017, 17.311], [7.478, 1.355, 13.688], [2.746, 5.01, 17.826], [6.541, 9.339, 15.181], [6.372, 3.452, 17.207], [4.743, 1.49, 14.77], [2.177, 8.75, 17.535], [7.827, 9.588, 17.914], [0.838, 10.49, 14.506], [1.881, 2.177, 18.697], [9.889, 6.44, 16.648], [0.141, 1.689, 16.445], [4.655, 9.91, 14.3]]}, "run_times": ["melt and quench of 2 cells with the learned potential PET-MAD, 64 runs (167 atoms): 2,022 to 11,481 s each on 4 vCPUs (AMD EPYC, Intel Xeon).", "r²SCAN relaxation, 128 runs (167 atoms): 419 to 11,751 s each on 16 vCPUs (AMD EPYC, Intel Xeon).", "HSE06 single point, 4 runs (167 atoms): 603 to 1,278 s each on 16 vCPUs (AMD EPYC, Intel Xeon)."]}